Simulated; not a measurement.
{"formula": "(H3O)2SnCl6·8H2O", "space_group": "P2_1/c", "property": "relaxed structure and formation energy", "method": {"name": "r²SCAN+rVV10", "program": "dft", "known_error": "On molecular and organic crystals with hydrogen in our tests, none with a Hubbard U, it put 14 formation energies 0.1 eV per atom below their measured enthalpies, and made volumes 5% too small, on average. Its competing phases and elements may have used any of our builds. Put on one zero, their energies agreed within 0.13 meV per atom in nine of ten, but about one magnetic run in fifty ended in another state."}, "notes": ["The values with spin–orbit coupling rest on a further run, with no atom moved. All the others leave it out.", "The hull is built from a list of measured and predicted phases of these elements, in the same method. Most of those were relaxed by a learned potential and then loosely by DFT, which in a few left the potential's cell as it was.", "The formation energy leaves out zero-point energy, which matters with so much hydrogen.", "The cohesive energy is relative to free atoms, and not to free molecules.", "A label such as O1 counts that element's sites, in the structure's order.", "Our list of phases has no other structure of this formula, so none was compared.", "In a crystal of molecules, the gap in r²SCAN+rVV10 was typically 35 to 45% narrower than by G₀W₀ in our tests."], "structure": {"cell": {"a": 8.912, "b": 7.047, "c": 16.001, "beta": 121.44}, "sites": [["Sn", "2a", 0, 0, 0], ["O", "4e", 0.1511, 0.0612, 0.3623], ["O", "4e", 0.1473, 0.1371, 0.7528], ["O", "4e", 0.4423, 0.5897, 0.902], ["O", "4e", 0.4408, 0.5738, 0.3432], ["O", "4e", 0.4837, 0.6445, 0.188], ["H", "4e", 0.044, 0.5147, 0.8196], ["H", "4e", 0.1406, 0.238, 0.7934], ["H", "4e", 0.1456, 0.0951, 0.4196], ["H", "4e", 0.1692, 0.2023, 0.7067], ["H", "4e", 0.324, 0.5428, 0.8892], ["H", "4e", 0.3333, 0.4946, 0.3163], ["H", "4e", 0.3705, 0.7047, 0.1466], ["H", "4e", 0.4338, 0.7257, 0.8779], ["H", "4e", 0.4836, 0.6067, 0.2471], ["H", "4e", 0.4783, 0.4996, 0.8636], ["H", "4e", 0.4643, 0.0039, 0.1022], ["Cl", "4e", 0.1535, 0.6196, 0.6668], ["Cl", "4e", 0.1644, 0.2008, 0.5593], ["Cl", "4e", 0.2314, 0.6299, 0.4761]], "relaxed_in": "r²SCAN+rVV10", "before_relaxation": {"source": "a measured one from the Crystallography Open Database", "space_group": "P2_1/c", "cell": {"a": 8.973, "b": 7.248, "c": 16.257, "beta": 121.04}, "sites": [["Sn", "2a", 0, 0, 0], ["O", "4e", 0.1489, 0.0566, 0.3643], ["O", "4e", 0.1494, 0.1406, 0.7531], ["O", "4e", 0.4353, 0.5898, 0.8997], ["O", "4e", 0.4378, 0.5803, 0.3426], ["O", "4e", 0.4746, 0.6385, 0.1824], ["H", "4e", 0.048, 0.506, 0.827], ["H", "4e", 0.135, 0.215, 0.784], ["H", "4e", 0.139, 0.087, 0.405], ["H", "4e", 0.167, 0.201, 0.721], ["H", "4e", 0.335, 0.546, 0.892], ["H", "4e", 0.351, 0.514, 0.321], ["H", "4e", 0.381, 0.688, 0.143], ["H", "4e", 0.427, 0.696, 0.878], ["H", "4e", 0.471, 0.625, 0.226], ["H", "4e", 0.473, 0.513, 0.873], ["H", "4e", 0.477, 0.025, 0.11], ["Cl", "4e", 0.1502, 0.6113, 0.6633], ["Cl", "4e", 0.1555, 0.209, 0.5558], ["Cl", "4e", 0.2312, 0.6214, 0.4788]]}}, "values": {"formation_energy_eV_per_atom": -1.094, "energy_above_hull_meV_per_atom": 0, "cohesive_energy_eV_per_atom": 3.43, "band_gap_eV": 3.72, "gap_is_direct": false, "least_direct_gap_eV": 3.8, "density_g_per_cm3": 1.99, "volume_Å3_per_atom": 10.99, "magnetic_order": "none", "formation_energy_with_spin_orbit_eV_per_atom": -1.093, "band_gap_with_spin_orbit_eV": 3.72, "least_direct_gap_with_spin_orbit_eV": 3.8, "dimensions_of_bonding": 0, "is_polar": false, "nearest_neighbours_Å": {"O–H": 0.97, "H–Cl": 2.21, "Sn–Cl": 2.43}, "neighbours": {"Sn": "6 Cl (2 at 2.43 and 4 at 2.46 Å) [SnCl₆ octahedron]", "O1, O2, O4 and O5": "2 H at 0.97 to 0.99 Å (105 to 107° apart)", "O3": "3 H (2 at 1.02 and 1 at 1.04 Å)", "H1, H5, H6 and H8": "1 O at 0.99 to 1.02 Å, facing 1 O at 1.53 to 1.71 Å (O–H···O 170 to 177°)", "H2 and H9": "1 O at 0.98 to 0.99 Å, facing 1 O at 1.77 to 1.78 Å (O–H···O 167 to 171°)", "H3, H4 and H7": "1 O at 0.97 Å, facing 1 Cl at 2.28 to 2.46 Å (O–H···Cl 138 to 172°)", "H10": "1 O at 1.04 Å, facing 1 O at 1.46 Å (O–H···O 173°)", "H11": "1 O at 0.97 Å, facing 1 Cl at 2.21 Å (O–H···Cl 174°)", "Cl1": "1 Sn at 2.43 Å", "Cl2": "2 H at 2.28 and 2.34 Å (bonded to other atoms) and 1 Sn at 2.46 Å", "Cl3": "1 H at 2.21 Å (bonded to another atom) and 1 Sn at 2.46 Å"}, "lowest_mixture_of_other_formulas": [{"formula": "SnCl4·5H2O", "space_group": "C2/c", "share_of_atoms": 0.513, "formation_energy_eV_per_atom": -1.146, "structure_is_from": "the Materials Project"}, {"formula": "(H3O)Cl·2H2O", "space_group": "Cc", "share_of_atoms": 0.423, "formation_energy_eV_per_atom": -1.036, "structure_is_from": "the Materials Project"}, {"formula": "(H3O)Cl", "space_group": "R3m", "share_of_atoms": 0.064, "formation_energy_eV_per_atom": -0.969, "structure_is_from": "the Materials Project"}], "energy_above_that_mixture_meV_per_atom": -6}, "measured": ["Measured at an unlisted temperature: a = 8.973 Å, b = 7.248 Å, c = 16.257 Å and β = 121.04° (Henke, Acta Crystallographica B 38, 920, 1982; COD 2106980). The relaxed volume is 5.4% smaller. In the measured cell, the relaxed fractional coordinates put every atom but H within 0.10 Å of its measured place, and every H within 0.33 Å. A measured place of H is often rough, above all where it was found with X-rays, which hardly see H and put it too near the atom that it is bonded to.", "Measured: volume 11.61 Å³/atom (diffraction)."], "notes_on_the_results": {"notes": ["DFT reaches this structure both by itself and after a learned potential has taken the relaxation's first steps. No distortion of lower symmetry was looked for, except any that an order of spins or orbitals brings, so the crystal may be unstable against one.", "Its volume ends 5% smaller than in the measured structure from which it began. The calculation leaves out thermal and zero-point expansion.", "The strongest bonds, judged by their lengths, form separate SnCl₆, H₃O and H₂O groups, and the shortest contact between those is O–H at 1.46 Å. Between atoms other than H it is O–O at 2.49 Å.", "The formation energy is relative to grey Sn, O₂ molecules, H₂ molecules and Cl₂ molecules.", "The relaxed crystal is itself among the listed phases, one from the Materials Project, and the Materials Project or the COD lists a sample in its space group.", "No moments survive from a start with parallel spins.", "The band gap is indirect, from the zone-boundary point k = (0, 0.5, 0.5) to Γ. The least direct gap lies at a point near k = (0, 0.41, 0). Here k is in the reciprocal axes of the conventional cell."]}, "run_times": {"relaxation_and_ground_state": ["The learned potential PET-MAD, first guess at the structure, which DFT may not use (78 atoms): 30 s on 4 vCPUs (AMD EPYC).", "r²SCAN+rVV10 single point, 2 runs (78 atoms, 12 k-points, spin-polarised): 14 to 28 s each on 16 vCPUs.", "r²SCAN+rVV10 single point (78 atoms, 8 k-points): 27 s on 4 vCPUs (Intel Xeon 6975P-C).", "r²SCAN+rVV10 relaxation, 3 runs (78 atoms): from 14 s (8 k-points, 8 steps) to 33 s (12 k-points, 10 steps) on 16 vCPUs, summing to 62 s.", "r²SCAN+rVV10 relaxation (78 atoms, 8 k-points, 4 steps): 41 s on 4 vCPUs (Intel Xeon 6975P-C).", "r²SCAN+rVV10 single point with band energies, 3 runs (78 atoms, 12 k-points): from 3 s (bands at 16 k-points) to 4 s (bands at 59 k-points) on one H100 GPU, summing to 10 s.", "r²SCAN+rVV10+SOC single point with band energies (78 atoms, 8 k-points, bands at 13 k-points): 5 s on one H100 GPU.", "Together these used 34 vCPU-minutes and 14 s of an H100."]}}